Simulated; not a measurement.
{"material": "amorphous Al₀.₉Zn₀.₁O₁.₄₅ on monolayer WS₂", "family": "amorphous insulators on monolayer channels", "design": {"channel": "WS2", "host": "Al", "guest": "Zn", "share": 0.1, "nitrogen": 0}, "what": "one cell of amorphous Al₀.₉Zn₀.₁O₁.₄₅", "formula": "Al46Zn5O74", "method": "Quenched from the melt with the learned potential PET-MAD, which also gave the vibrations, and relaxed with its cell in r²SCAN (our DFT code). The gap with vibrations is from one snapshot, so its difference from the gap at rest is noisy. A gap is at Γ. It passes over one filled level for every 20 anions, and up to as many empty ones that are spread over fewer than ten atoms. Our DFT code is version 0.2.0, and VASP is version 6.6.1, in our patched build r10. PET-MAD gives forces in two ways, as the gradient of its energy and by a quicker direct prediction, which needn't agree with it. This cell was quenched with the gradient, and the glasses in the method's own check against measurements with the direct forces. The optical permittivity is from r²SCAN in VASP.", "check_against_measurements": {"summary": "This method failed its check, against 20 barriers for holes by photoemission on MoS₂ and WS₂ of one or more layers. A change of insulator was 1.31 eV off (root mean square), where 0.5 was allowed and predicting no change gives 1.28. The values were 1.0 eV off, and the worst, one each of TiO₂ and ZnO, 2.5 eV. Three changes of channel on silica were 0.95 eV off, against 0.57. Six conduction edges by internal photoemission were from 0.4 eV too low to 1.4 eV too high. These figures are from before hydrogen was tethered to the anions in the melt. The channel's gap, which the barrier for electrons subtracts, is unchecked, as are the density, the permittivity and the bonds.", "properties": {}}, "caveats": ["By our own rule, a cell is partly crystallised if its cations' strongest Bragg peak is over half a perfect crystal's. Glassy ones have 0.15 to 0.4 of it, and some lie between.", "The hybrid's gaps of these glasses can miss those of real films by about 2 eV either way. Silica's is 9.9 eV against a measured 8.9 (Afanas'ev and Stesmans, 2000)."], "quench_ps": 14.1, "partly_crystallised": false, "density_g_cm3": 3.371, "optical_permittivity_zz": 2.865, "gap_ev": {"r2scan": 3.949, "hse06": 5.081, "dielectric_dependent_pbe0": 6.823, "dielectric_dependent_pbe0_with_vibrations": 6.535}, "cations": {"Al": {"anions_around": 4.652, "median_bond_angstrom": 1.816}, "Zn": {"anions_around": 3.6, "median_bond_angstrom": 1.962}}, "largest_force_left_ev_angstrom": 0.063, "structure_from_learned_potential": {"lattice_angstrom": [[11.08, 0.0, 0.0], [0.0, 11.08, 0.0], [0.0, 0.0, 11.08]], "sites_fractional": [["O", 0.1312, 0.5257, 0.0068], ["O", 0.1211, 0.9948, 0.2771], ["Al", 0.5875, 0.2042, 0.8769], ["O", 0.8572, 0.3448, 0.3972], ["Al", 0.6859, 0.6149, 0.8666], ["O", 0.154, 0.6216, 0.577], ["O", 0.8627, 0.1344, 0.9505], ["Al", 0.53, 0.1455, 0.3944], ["Al", 0.6981, 0.1983, 0.6307], ["O", 0.7822, 0.6985, 0.7747], ["O", 0.2247, 0.885, 0.5093], ["O", 0.2534, 0.4096, 0.4461], ["Al", 0.518, 0.8963, 0.5369], ["Al", 0.8042, 0.6279, 0.4707], ["O", 0.9645, 0.3627, 0.9758], ["Al", 0.2641, 0.8812, 0.8937], ["O", 0.1447, 0.6752, 0.1786], ["Zn", 0.5771, 0.4576, 0.6342], ["O", 0.7667, 0.7514, 0.1069], ["Al", 0.0103, 0.903, 0.7538], ["O", 0.0157, 0.7893, 0.3312], ["O", 0.1642, 0.2587, 0.8219], ["O", 0.9225, 0.1599, 0.211], ["Al", 0.0182, 0.6372, 0.2646], ["O", 0.782, 0.5306, 0.965], ["O", 0.6757, 0.9268, 0.5427], ["Al", 0.125, 0.4941, 0.4909], ["O", 0.0413, 0.0121, 0.6311], ["O", 0.2769, 0.1396, 0.6022], ["O", 0.2962, 0.851, 0.2377], ["O", 0.8644, 0.5248, 0.5769], ["Al", 0.6336, 0.8286, 0.0484], ["Al", 0.7232, 0.9848, 0.4029], ["O", 0.3102, 0.0426, 0.9352], ["O", 0.9638, 0.5134, 0.1548], ["O", 0.5634, 0.5745, 0.762], ["Al", 0.8011, 0.2383, 0.2882], ["Al", 0.2956, 0.6753, 0.2327], ["O", 0.5625, 0.7313, 0.1926], ["O", 0.9857, 0.5353, 0.8012], ["Al", 0.9545, 0.072, 0.0637], ["O", 0.5576, 0.1727, 0.55], ["Al", 0.8766, 0.8292, 0.0101], ["Zn", 0.1849, 0.2639, 0.5178], ["O", 0.9173, 0.3121, 0.7459], ["O", 0.5145, 0.9838, 0.3939], ["Al", 0.3906, 0.4165, 0.3634], ["O", 0.3497, 0.6326, 0.0773], ["Al", 0.7094, 0.4153, 0.0513], ["O", 0.8432, 0.938, 0.7171], ["Al", 0.7464, 0.8258, 0.6614], ["O", 0.4911, 0.4777, 0.4855], ["Al", 0.2794, 0.7267, 0.5334], ["Al", 0.4307, 0.366, 0.0533], ["O", 0.3788, 0.3801, 0.2038], ["O", 0.3928, 0.4523, 0.9248], ["O", 0.7024, 0.3119, 0.928], ["O", 0.538, 0.0497, 0.8909], ["O", 0.9209, 0.9322, 0.1325], ["O", 0.6571, 0.6547, 0.4085], ["O", 0.8858, 0.0047, 0.4078], ["Al", 0.468, 0.706, 0.766], ["Al", 0.8745, 0.3571, 0.5846], ["O", 0.4679, 0.2498, 0.762], ["O", 0.9717, 0.7009, 0.9946], ["O", 0.7539, 0.8639, 0.3064], ["Al", 0.1676, 0.6446, 0.7364], ["Al", 0.8892, 0.4564, 0.2843], ["O", 0.2331, 0.6971, 0.3829], ["O", 0.1539, 0.2655, 0.2408], ["O", 0.0324, 0.7473, 0.724], ["Al", 0.5045, 0.6251, 0.4222], ["Zn", 0.1008, 0.3756, 0.1033], ["O", 0.7035, 0.1327, 0.7747], ["Al", 0.064, 0.1476, 0.291], ["Al", 0.2704, 0.5497, 0.9392], ["Al", 0.9121, 0.6399, 0.6953], ["O", 0.5795, 0.6965, 0.9599], ["O", 0.5822, 0.8164, 0.7095], ["O", 0.4467, 0.7582, 0.4919], ["O", 0.8382, 0.1827, 0.5631], ["Zn", 0.3218, 0.3474, 0.8006], ["O", 0.0623, 0.1657, 0.4458], ["O", 0.3424, 0.0802, 0.1654], ["Al", 0.1266, 0.7096, 0.0248], ["Al", 0.4291, 0.1488, 0.6446], ["O", 0.0294, 0.5157, 0.3685], ["Al", 0.3078, 0.2352, 0.2079], ["Al", 0.9532, 0.0854, 0.5267], ["O", 0.4448, 0.9885, 0.6537], ["O", 0.7345, 0.9027, 0.9445], ["O", 0.3315, 0.6927, 0.6842], ["Al", 0.9562, 0.5323, 0.9763], ["O", 0.5041, 0.224, 0.0214], ["O", 0.8428, 0.7453, 0.5635], ["O", 0.5643, 0.4711, 0.0838], ["O", 0.0601, 0.3822, 0.593], ["O", 0.531, 0.9449, 0.0953], ["O", 0.413, 0.8315, 0.86], ["O", 0.7088, 0.3546, 0.6292], ["O", 0.1107, 0.095, 0.0555], ["Al", 0.4467, 0.0679, 0.0287], ["Al", 0.5064, 0.6198, 0.0877], ["Al", 0.2003, 0.9964, 0.6232], ["O", 0.2099, 0.4876, 0.78], ["Al", 0.9139, 0.901, 0.2879], ["O", 0.8421, 0.6177, 0.3109], ["O", 0.7716, 0.3646, 0.1904], ["O", 0.184, 0.926, 0.7661], ["O", 0.1834, 0.8635, 0.031], ["O", 0.4121, 0.5799, 0.3021], ["O", 0.409, 0.2361, 0.3574], ["O", 0.2757, 0.2775, 0.0413], ["Al", 0.8069, 0.0148, 0.8527], ["Al", 0.2059, 0.1685, 0.9476], ["O", 0.6841, 0.1371, 0.3385], ["Zn", 0.4619, 0.9016, 0.2468], ["Al", 0.1713, 0.8493, 0.3555], ["Al", 0.5081, 0.9365, 0.792], ["Al", 0.2131, 0.9773, 0.1406], ["Al", 0.7141, 0.7172, 0.2571], ["Al", 0.0646, 0.389, 0.766], ["Al", 0.8585, 0.2822, 0.8886], ["O", 0.958, 0.9357, 0.9059], ["O", 0.2169, 0.6986, 0.886]]}, "structure_after_r2scan": {"lattice_angstrom": [[11.076, 0.068, -0.22], [0.068, 10.98, 0.069], [-0.22, 0.069, 11.153]], "sites_fractional": [["O", 0.1298, 0.5247, 0.0078], ["O", 0.1301, 0.9983, 0.276], ["Al", 0.5876, 0.208, 0.8731], ["O", 0.8584, 0.3458, 0.399], ["Al", 0.688, 0.6142, 0.8639], ["O", 0.1587, 0.6254, 0.5762], ["O", 0.8629, 0.1331, 0.9502], ["Al", 0.5291, 0.1463, 0.3945], ["Al", 0.7004, 0.1963, 0.6301], ["O", 0.7825, 0.6968, 0.7736], ["O", 0.2265, 0.887, 0.5094], ["O", 0.2537, 0.4098, 0.4513], ["Al", 0.5181, 0.8937, 0.5378], ["Al", 0.8034, 0.6271, 0.4698], ["O", 0.9607, 0.3599, 0.9838], ["Al", 0.2657, 0.8818, 0.8965], ["O", 0.146, 0.6749, 0.1787], ["Zn", 0.573, 0.4495, 0.6419], ["O", 0.7686, 0.7525, 0.1064], ["Al", 0.0087, 0.9002, 0.7525], ["O", 0.0152, 0.7921, 0.3259], ["O", 0.1647, 0.2634, 0.8258], ["O", 0.9238, 0.1626, 0.2143], ["Al", 0.0224, 0.6378, 0.264], ["O", 0.7816, 0.5318, 0.9679], ["O", 0.6752, 0.9219, 0.5413], ["Al", 0.1267, 0.4958, 0.4952], ["O", 0.039, 0.0056, 0.6268], ["O", 0.2734, 0.1398, 0.6085], ["O", 0.3007, 0.8509, 0.2385], ["O", 0.8657, 0.5226, 0.5774], ["Al", 0.6343, 0.8285, 0.0435], ["Al", 0.7137, 0.9809, 0.4004], ["O", 0.3059, 0.045, 0.9401], ["O", 0.9654, 0.5143, 0.1577], ["O", 0.5643, 0.5711, 0.7626], ["Al", 0.8007, 0.2385, 0.2914], ["Al", 0.2978, 0.6777, 0.2341], ["O", 0.563, 0.7273, 0.1815], ["O", 0.9752, 0.528, 0.807], ["Al", 0.9533, 0.0801, 0.0716], ["O", 0.5584, 0.1717, 0.5493], ["Al", 0.8769, 0.8306, 0.0093], ["Zn", 0.1815, 0.2639, 0.5195], ["O", 0.9196, 0.3073, 0.7467], ["O", 0.5202, 0.9823, 0.3909], ["Al", 0.3882, 0.4151, 0.3678], ["O", 0.3478, 0.6307, 0.078], ["Al", 0.7108, 0.4144, 0.0497], ["O", 0.8419, 0.9387, 0.7151], ["Al", 0.7464, 0.8244, 0.6613], ["O", 0.4931, 0.4717, 0.4879], ["Al", 0.2832, 0.7271, 0.5332], ["Al", 0.4323, 0.3648, 0.0569], ["O", 0.392, 0.3747, 0.2091], ["O", 0.3903, 0.4518, 0.9267], ["O", 0.7034, 0.3141, 0.9244], ["O", 0.5297, 0.0565, 0.8833], ["O", 0.9172, 0.9364, 0.1317], ["O", 0.6552, 0.6529, 0.4045], ["O", 0.8783, 0.0033, 0.4035], ["Al", 0.4716, 0.7066, 0.7742], ["Al", 0.8735, 0.3549, 0.584], ["O", 0.4691, 0.2611, 0.7521], ["O", 0.9717, 0.7009, 0.9947], ["O", 0.7459, 0.8627, 0.3022], ["Al", 0.1754, 0.6529, 0.7335], ["Al", 0.8905, 0.4575, 0.2853], ["O", 0.2336, 0.6994, 0.3828], ["O", 0.1582, 0.2661, 0.2439], ["O", 0.0321, 0.7422, 0.7243], ["Al", 0.5056, 0.6208, 0.4258], ["Zn", 0.0984, 0.3779, 0.1102], ["O", 0.7021, 0.1321, 0.7745], ["Al", 0.0686, 0.1488, 0.2933], ["Al", 0.2657, 0.5474, 0.9395], ["Al", 0.9105, 0.6359, 0.6969], ["O", 0.577, 0.696, 0.9509], ["O", 0.5819, 0.8167, 0.7105], ["O", 0.4483, 0.7542, 0.4955], ["O", 0.838, 0.1807, 0.5625], ["Zn", 0.321, 0.3493, 0.7994], ["O", 0.0595, 0.163, 0.4461], ["O", 0.3503, 0.0791, 0.166], ["Al", 0.1281, 0.7097, 0.0245], ["Al", 0.4292, 0.1524, 0.6396], ["O", 0.0312, 0.5167, 0.3704], ["Al", 0.3115, 0.2337, 0.212], ["Al", 0.9498, 0.0822, 0.5218], ["O", 0.4463, 0.9901, 0.6472], ["O", 0.7322, 0.9025, 0.9394], ["O", 0.3346, 0.6961, 0.6877], ["Al", 0.9549, 0.5314, 0.977], ["O", 0.5078, 0.2258, 0.0176], ["O", 0.8405, 0.7432, 0.5652], ["O", 0.5661, 0.4704, 0.0814], ["O", 0.0615, 0.3832, 0.5954], ["O", 0.5359, 0.9474, 0.0911], ["O", 0.4147, 0.8373, 0.8598], ["O", 0.7105, 0.3533, 0.6274], ["O", 0.1096, 0.0983, 0.0582], ["Al", 0.4486, 0.0711, 0.024], ["Al", 0.5048, 0.6191, 0.0779], ["Al", 0.1985, 0.9947, 0.6243], ["O", 0.2051, 0.4928, 0.7817], ["Al", 0.9034, 0.8995, 0.2848], ["O", 0.84, 0.6171, 0.3116], ["O", 0.7736, 0.3655, 0.1907], ["O", 0.1835, 0.9229, 0.7662], ["O", 0.1866, 0.8642, 0.0314], ["O", 0.4088, 0.5784, 0.3071], ["O", 0.3989, 0.23, 0.3658], ["O", 0.2778, 0.2787, 0.0476], ["Al", 0.8096, 0.013, 0.8509], ["Al", 0.2034, 0.1729, 0.9529], ["O", 0.68, 0.1401, 0.3367], ["Zn", 0.4632, 0.9095, 0.2396], ["Al", 0.1728, 0.8519, 0.3541], ["Al", 0.5087, 0.9386, 0.7883], ["Al", 0.217, 0.9787, 0.1401], ["Al", 0.7112, 0.7136, 0.253], ["Al", 0.0631, 0.3905, 0.7654], ["Al", 0.8596, 0.2825, 0.8872], ["O", 0.9582, 0.9305, 0.9029], ["O", 0.218, 0.7009, 0.8872]]}, "run_times": ["r²SCAN and HSE06 on the channel in our DFT code, 2 runs (3 to 12 atoms): 22 to 28 s each on 16 vCPUs (AMD EPYC, Intel Xeon).", "melt and quench of the film with PET-MAD, 16 runs (149 atoms): 845 to 3,243 s each on 4 vCPUs (AMD EPYC, Intel Xeon).", "relaxation of the sheet on the film with PET-MAD and D3, 16 runs (185 atoms): 452 to 925 s each on 4 vCPUs (AMD EPYC).", "r²SCAN+rVV10 relaxation of the stack in our DFT code, 16 runs (185 atoms): 41 to 260 s each on 16 vCPUs (AMD EPYC, Intel Xeon).", "melt, quench and vibrations of the glass with PET-MAD, on its energy's gradient, 6 runs (125 atoms): 4,056 to 4,345 s each on 4 vCPUs (AMD EPYC).", "r²SCAN relaxation of the glass in our DFT code, 6 runs (125 atoms): 143 to 353 s each on 16 vCPUs (AMD EPYC, Intel Xeon).", "levels of the glass in our DFT code, once with HSE06 and twice with dielectric-dependent PBE0, 6 runs (125 atoms): 136 to 232 s each on 16 vCPUs (AMD EPYC, Intel Xeon)."]}